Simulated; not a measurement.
{"material": "amorphous Si₆₄Ge₃₁P₅ oxide", "nominal_atomic_percent": {"Ge": 10.25, "O": 66.94, "P": 1.65, "Si": 21.16}, "how_its_cells_were_made": "The learned potential PET-MAD-S 1.6 cooled 6 melts of about 100 atoms (starting temperature 4100 to 4400 K) at 91 to 96 K/ps, with its pressure corrected to DFT's, to 45% of their starting temperature, and then to 300 K in a few ps. VASP, in r²SCAN+rVV10 without spin, then relaxed each glass's atoms and volume at 0 K. Springs kept the hot anions from pairing. So fast a quench leaves more disorder than a real glass has, and the composition may really crystallise or unmix.", "cells": 6, "density": {"method": "The volume that VASP's r²SCAN+rVV10 gave after the learned potential's quench.", "known_error": "It was 4% from the measured density (root mean square) in 45 oxide glasses and dense films.", "caution": "Some of these results are doubtful; see the notes after them.", "g_per_cm3": 2.71, "notes_on_the_results": {"caution": ["In cells 5 and 6, 8.7 to 10% of the volume lies over 2.2 Å from any atom, where another cell of this glass has 3%. Such holes can put the density, the conductivity and the dielectric constants far under a dense film's."]}}, "thermal_conductivity": {"method": "Calculated by the harmonic theory of Allen and Feldman, in r²SCAN+rVV10 without spin, by our plane-wave PAW DFT code. That relaxed each cell's atoms again at its volume, to 0.003 eV/Å, and found its force constants by perturbation theory, at 500 eV and Γ. They were interpolated to 4×4×4 wavevectors, with the long-ranged forces of the Born charges. A mode's diffusivity sums its couplings to the others by the heat flux, and we gave that sum's delta function a Gaussian's standard deviation of 1.4 meV, which is four spacings of the lower half of the modes. The modes have Bose–Einstein statistics, and the structure is frozen at every temperature. Anharmonicity, the long free paths of sound waves, any electrons' heat and a film's interfaces are left out.", "known_error": "It usually reads low, and it failed its check on films. For about 55 bulk oxide glasses at room temperature, it gave a median 0.8 of the measured value, and 0.65 to 1.1 for eight in ten. About a quarter of those were measured as diffusivities, which we multiplied by our own heat capacities. For 19 oxide and nitride films the median was 0.8 too, but that range was 0.5 to 1.6, and it predicted the changes between one laboratory's films no better than assuming none. In–Zn and In–Ga–Zn oxides read 0.45 to 0.75, and no oxide of Hf or Zr could be checked. Other temperatures are nearly unchecked, and the cold values can be much lower still, as Si₃N₄'s was at 100 K.", "numerical_tests": "In tests on three to fourteen oxide cells each, other k-points, a higher cutoff or HSE06 moved the value at 300 K by under 2%. Twice the atoms moved Al₂O₃'s by 2%, and SiO₂'s by −1 ± 8%. VASP's force constants, with our own sum, agreed within 3% in two cells.", "cautions": ["Some of these results are doubtful; see the notes after them."], "at_300_k_w_per_m_k": 0.741, "its_standard_error_over_the_cells": 0.03, "by_cell_at_300_k_w_per_m_k": {"1": 0.807, "2": 0.805, "3": 0.675, "4": 0.792, "5": 0.715, "6": 0.654}, "thermal_diffusivity_at_300_k_mm2_per_s": 0.434, "by_temperature_w_per_m_k": {"100 K": 0.423, "150 K": 0.555, "200 K": 0.639, "250 K": 0.698, "300 K": 0.741, "400 K": 0.802, "500 K": 0.84, "600 K": 0.865}, "notes_on_the_results": {"cautions": ["In cell 1, some interpolated modes away from Γ are imaginary, and are left out."]}}, "minimum_thermal_conductivity": {"method": "Cahill and Pohl's formula, for comparison, with the speeds of sound from Voigt's averages of VASP's r²SCAN+rVV10 elastic constants. For those a learned potential proposed how the ions follow a strain.", "known_error": "For about 75 oxides and nitrides, the value at 300 K was a median 1.0 times the measured one, and 0.7 to 1.6 for eight in ten. Such cells' Young's moduli average about a fifth under the measured ones, so the speeds are probably a tenth low.", "longitudinal_and_transverse_speeds_km_per_s": [5.01, 3.03], "at_300_k_w_per_m_k": 0.91, "at_high_temperature_w_per_m_k": 1.0}, "thermodynamics": {"method": "Our harmonic sums over the same r²SCAN+rVV10 modes of our DFT code, at constant volume.", "known_error": "They weren't checked against measurements. They leave out anharmonicity, expansion, the glass transition and the configurational entropy.", "heat_capacity_j_per_g_k": {"100 K": 0.243, "150 K": 0.369, "200 K": 0.473, "250 K": 0.559, "300 K": 0.631, "400 K": 0.739, "500 K": 0.812, "600 K": 0.862}, "vibrational_entropy_at_300_k_j_per_k_and_mole_of_atoms": 15.6, "zero_point_energy_mev_per_atom": 97.3}, "vibrations": {"method": "Our sums over the same harmonic r²SCAN+rVV10 modes and Allen–Feldman diffusivities of our DFT code, with the cells pooled. A participation ratio is 1 where all atoms share a mode's energy equally.", "known_error": "They weren't checked against measurements. In four cells of various glasses, VASP's wavenumbers agreed within about 5 cm⁻¹ (root mean square). So small a cell describes the lowest band poorly, and overstates a localised mode's participation ratio.", "columns": ["per cent of the modes", "their mean diffusivity in mm²/s", "per cent of the conductivity at 300 K", "their mean participation ratio at Γ", "per cent of the infrared intensity at Γ, by the Born charges of every cell"], "by_wavenumber_per_cm": {"0 to 100": [7.6, 0.836, 23.5, 0.43, 0.1], "100 to 200": [12.7, 0.7, 31.6, 0.46, 0.6], "200 to 300": [13.5, 0.464, 20.7, 0.46, 2.7], "300 to 400": [12.8, 0.304, 11.5, 0.42, 5.5], "400 to 500": [9.8, 0.219, 5.5, 0.38, 7.2], "500 to 600": [6.1, 0.148, 1.9, 0.27, 2.9], "600 to 700": [6.6, 0.146, 1.7, 0.24, 4.2], "700 to 800": [5.7, 0.137, 1.1, 0.23, 4.2], "800 to 900": [5.0, 0.084, 0.5, 0.12, 8.4], "900 to 1000": [5.2, 0.097, 0.4, 0.11, 21.0], "1000 to 1100": [7.7, 0.193, 0.9, 0.2, 30.2], "1100 to 1200": [5.8, 0.258, 0.7, 0.17, 10.9], "1200 to 1300": [1.2, 0.132, 0.1, 0.06, 1.7], "1300 to 1400": [0.3, 0.019, 0.0, 0.02, 0.5]}}, "dielectric_response": {"method": "Perturbation theory in r²SCAN+rVV10 by our DFT code, on a shifted 2×2×2 mesh, with the ions' part from the harmonic modes at Γ. One soft mode can dominate that part in a cell, so these are medians over every cell.", "known_error": "These weren't themselves checked against measurements. In 356 oxide cells both constants were a median 2% above those of a method in VASP, whose static constant erred by about 25% against measured oxides. That one was 1.6 to 1.8 times too high for five of nine films with much La or Zr, and only 0.4 to 0.6 of the four highest measured constants, those of Nb₂O₅, SrTa₂O₆, LaLuO₃ and a bismuth borate.", "electronic_dielectric_constant": 2.29, "static_dielectric_constant": 4.46, "mean_born_charges_e": {"Ge": 3.2, "O": -1.6, "P": 3.43, "Si": 3.27}}, "run_times": ["r²SCAN+rVV10 relaxation, perturbation theory with a field and Allen–Feldman sums in our DFT code, 6 runs (99 to 100 atoms): 482 to 792 s each on 16 vCPUs (AMD EPYC)."]}